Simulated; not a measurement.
{"formula": "TaCrMnGa", "space_group": "F-43m", "property": "band gap", "method": {"name": "HSE06, without phonons or spin–orbit coupling", "program": "dft", "known_error": "In our tests on 44 magnetic insulators of 3d metals, HSE06 missed the measured gap, mostly an edge of absorption, by 0.7 eV on average, and was usually too wide."}, "notes": ["The least direct gap is taken within one spin.", "HSE06's band edges were sought on its k-mesh, at points where the ground state's bands lie at or near their edges, and where its own levels pointed to a narrower gap. So a place that symmetry doesn't fix is usually taken from those bands, and is only rough.", "HSE06 can open a false gap in a magnetic chalcogenide, pnictide or intermetallic compound of V, Cr, Fe, Co or Ni that is really a metal, or make a real gap far too wide: in one of our tests three times the measured one.", "HSE06 with spin–orbit coupling isn't set up here for magnets.", "Spin–orbit coupling, which is left out, may change this gap.", "Coordinates of k are in the reciprocal axes of the conventional cell.", "The remaining notes are on the crystal's structure and ground state.", "r²SCAN puts the magnetic metals Cr, Fe and Co too low in energy beside many of their compounds, so one that has been made can seem unstable, most of all where that element is among its competing phases.", "r²SCAN can give a metal moments that are too large, or that the real one lacks, and can choose the wrong order."], "values": {"band_gap_eV": 0.68, "gap_type": "between opposite spins", "valence_top_at": "Γ", "conduction_bottom_at": "near k = (0.57, 0.57, 0)", "least_direct_gap_eV": 0.7, "least_direct_gap_at": "near k = (0.58, 0.58, 0)", "band_gap_with_spin_orbit_eV": null}, "structure": {"cell": {"a": 6.032}, "sites": [["Ta", "4a", 0, 0, 0], ["Cr", "4c", 0.25, 0.25, 0.25], ["Mn", "4d", 0.75, 0.75, 0.75], ["Ga", "4b", 0.5, 0.5, 0.5]], "relaxed_in": "r²SCAN", "starting_structure": "a calculated one from the Open Quantum Materials Database"}, "ground_state": {"method": "r²SCAN", "program": "dft", "energy_above_hull_meV_per_atom": 97, "band_gap_eV": 0.0, "band_gap_with_spin_orbit_eV": 0.0, "magnetic_order": "ferromagnetic"}, "notes_on_the_results": {"notes": ["The valence top is in the majority spin, and the conduction bottom in the other.", "The structure was relaxed as a metal's, since r²SCAN leaves it no gap."]}, "run_times": {"this_property": ["HSE06 single point with band energies, 3 runs (4 atoms, 7×7×7 k-mesh, spin-polarised): from 2.2 min (bands at 4 k-points) to 4.2 min (bands at 7 k-points) on 16 vCPUs (AMD EPYC), summing to 9.6 min.", "HSE06 single point (4 atoms, 7×7×7 k-mesh, spin-polarised): 20 s on 16 vCPUs (AMD EPYC).", "Together these used 2.6 vCPU-hours."]}}